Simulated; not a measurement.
{"formula": "SrAg2Ge2", "space_group": "I4/mmm", "property": "surface energy and work function", "of": {"face": "(1 1 2)", "termination": "Ge, with SrAg2 at 0.62 Å beneath it as cut"}, "method": {"name": "r²SCAN on a slab", "program": "dft", "known_error": "In our r²SCAN tests, work functions were 0.2 eV too low on average and up to 0.7 (37 faces of 16 crystals), and five elements' mean surface energies within 21% of measurement; compounds' are untested."}, "notes": ["The surface stress is rough: in our test on one face of a metal, it went from 0.8 to 1.9 N/m with the mesh and the thickness.", "The cut breaks 10.1 Ag–Ge (2.67 Å), 10.1 Sr–Ag (3.50 Å), 10.1 Sr–Ge (3.39 Å) and 5.1 Ag–Ag (3.16 Å) bonds per nm², for the two new faces together.", "The slab is bare and stoichiometric. A learned potential (PET-OMat) chose its cut and starting positions, from which r²SCAN relaxed it. A reconstruction may have been missed, and no other thickness was tried."], "structure": {"cell": {"a": 4.469, "c": 10.766}, "sites": [["Sr", "2a", 0, 0, 0], ["Ag", "4d", 0, 0.5, 0.25], ["Ge", "4e", 0, 0, 0.3861]], "relaxed_in": "r²SCAN", "starting_structure": "a measured one from the Crystallography Open Database", "slab": {"atoms": 30, "thickness_A": 16.4, "surface_cell": {"a": 6.32, "b": 6.24, "gamma": 90.0}}}, "values": {"surface_energy_J_per_m2": 0.78, "work_function_eV": 4.0, "tensile_surface_stress_averaged_over_directions_N_per_m": 0.4, "outer_atoms_move_out_from_slab_middle_A": {"Ge": 0.16}}, "ground_state": {"method": "r²SCAN", "program": "dft", "energy_above_hull_meV_per_atom": 0, "magnetic_order": "none"}, "run_times": {"this_property": ["The learned potential PET-OMat, first guess at the structure, which DFT may not use (5 atoms): 8 s on 4 vCPUs (AMD EPYC).", "The learned potential PET-OMat, screening and relaxations of candidate slabs, 3 runs (at most 112 atoms): from 32 s (1 face) to 2.9 min (12 faces) on 16 vCPUs, summing to 4.0 min.", "r²SCAN relaxation in a fixed cell, 5 runs (cell with vacuum): from 12 s (15 atoms, 81 k-points, 4 steps) to 80 s (20 atoms, 81 k-points, 6 steps) on 16 vCPUs (AMD EPYC), summing to 4.3 min.", "r²SCAN single point, 7 runs: from 14 s (15 atoms, 169 k-points, cell with vacuum) to 1.7 min (10 atoms, 1,008 k-points) on 16 vCPUs, summing to 6.4 min.", "r²SCAN single point, 3 runs (5 atoms): from 16 s (13×13×13 k-mesh) to 63 s (1,944 k-points) on 4 vCPUs (AMD EPYC), summing to 2.1 min.", "Together these used 4.1 vCPU-hours.", "These runs were for 5 cuts of its faces together."]}}